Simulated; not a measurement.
{"material": "amorphous Si₁₅Sb₁₃Se₄₃.₂Te₂₈.₈", "family": "chalcogenide glasses", "design": {"Ge": 0, "As": 0, "Sb": 13, "Si": 15, "Ga": 0, "chalcogens": {"Se": 60, "Te": 40}}, "nominal_atomic_percent": {"Si": 15, "Sb": 13, "Se": 43.2, "Te": 28.8}, "method": "One small cell of this glass, which a learned potential quenched from the melt. r²SCAN-D3 in the DFT code relaxed the atoms without spin, in a cell whose volume the potential had set, and HSE06 was run on the result. A gap lies between a cell's highest filled and lowest empty levels at Γ. The gap without tail states leaves about four orbitals per hundred atoms out of each band. The formation energy is from the elements' crystals, with no correction. The quench is many orders of magnitude faster than any real melt's, and the glass has no hydrogen or pores, so a deposited film may be denser or lighter. This composition may crystallise or unmix when it is really melted. In tests r²SCAN-D3 lowered the potential's resting cells by 20 to 75 meV/atom, so the potential's structures are approximate. No glass with Sb and without Ge was compared with measurements. In such selenides this potential has given Sb four Se at 2.72 Å, where measured Ge–Ga–Sb–Se glasses have three at 2.58 Å, so this network may be its artefact.", "check_against_measurements": "None of these values has been checked against measurements.", "atoms_in_the_cell": {"Sb": 10, "Se": 34, "Si": 12, "Te": 23}, "shows_crystalline_order": false, "formation_energy_ev_per_atom": -0.156, "relaxation": {"converged": true, "steps": 12, "energy_change_ev": -1.314, "largest_force_left_ev_per_angstrom": 0.049}, "structure_from_the_learned_potential": {"cubic_cell_side_angstrom": 13.853, "positions_angstrom": {"Sb": [[0.513, 11.348, 3.874], [5.22, 5.049, 8.425], [0.376, 2.172, 1.881], [7.684, 0.797, 10.88], [2.14, 0.122, 8.959], [3.888, 10.048, 4.355], [8.801, 11.495, 6.614], [2.263, 6.513, 5.461], [6.273, 7.33, 2.833], [10.303, 1.78, 0.956]], "Se": [[10.008, 0.07, 7.384], [13.126, 3.735, 6.956], [8.149, 9.025, 5.34], [8.433, 1.012, 2.655], [9.866, 3.238, 5.419], [5.323, 9.653, 2.22], [12.059, 1.088, 2.78], [7.725, 7.068, 0.53], [6.761, 0.011, 13.216], [8.778, 10.483, 1.779], [13.784, 4.493, 3.321], [9.691, 13.017, 11.21], [2.882, 3.98, 5.508], [6.68, 12.697, 9.245], [5.414, 2.441, 8.795], [4.763, 7.953, 12.631], [10.674, 7.753, 2.91], [9.429, 10.049, 8.924], [2.856, 12.167, 3.095], [9.991, 4.17, 1.875], [1.726, 2.632, 9.476], [12.4, 7.353, 6.094], [1.643, 6.497, 7.996], [2.342, 10.522, 13.385], [1.291, 7.764, 11.052], [4.252, 5.837, 1.948], [4.242, 5.055, 10.83], [5.143, 11.455, 6.214], [6.738, 4.139, 3.918], [7.89, 6.782, 11.183], [3.596, 1.536, 12.216], [6.588, 3.722, 13.787], [7.376, 10.387, 12.104], [5.585, 8.85, 9.062]], "Si": [[0.68, 9.198, 0.393], [0.692, 3.473, 5.176], [5.51, 3.95, 1.972], [8.295, 11.462, 10.265], [13.326, 5.932, 7.583], [3.021, 9.105, 11.716], [3.806, 2.879, 10.364], [8.739, 3.111, 3.435], [9.446, 8.411, 1.089], [6.42, 8.548, 11.152], [9.599, 9.603, 3.728], [5.393, 1.773, 13.613]], "Te": [[9.358, 3.28, 11.726], [13.245, 13.587, 8.35], [12.858, 9.511, 7.818], [12.423, 10.507, 13.755], [3.0, 0.509, 6.315], [3.68, 10.458, 9.71], [10.852, 8.454, 12.833], [13.278, 0.484, 12.295], [0.871, 13.347, 0.546], [11.029, 11.348, 4.811], [4.88, 7.43, 5.78], [13.046, 11.457, 10.02], [1.292, 10.427, 6.469], [7.862, 5.92, 8.768], [11.223, 3.345, 9.726], [12.011, 5.998, 9.775], [0.898, 8.713, 2.834], [4.306, 1.733, 2.057], [0.8, 6.833, 13.371], [8.267, 1.759, 6.756], [0.587, 0.897, 4.996], [13.229, 3.103, 13.215], [6.781, 12.782, 4.81]]}}, "structure_relaxed_by_dft": {"cubic_cell_side_angstrom": 13.853, "positions_angstrom": {"Sb": [[0.41, 11.363, 3.806], [5.138, 4.856, 8.372], [0.511, 2.119, 1.89], [7.605, 0.739, 11.042], [2.072, 0.23, 8.894], [3.858, 9.868, 4.135], [8.692, 11.824, 6.418], [2.278, 6.531, 5.433], [6.418, 7.372, 2.913], [10.431, 1.635, 0.854]], "Se": [[9.66, 0.178, 7.744], [13.218, 3.835, 6.808], [8.058, 9.461, 5.18], [8.468, 0.975, 2.545], [10.097, 3.244, 5.218], [5.396, 9.637, 2.139], [12.133, 0.998, 2.731], [7.789, 7.016, 0.589], [6.685, 13.813, 13.377], [8.94, 10.594, 1.548], [13.845, 4.44, 3.135], [9.575, 12.906, 11.264], [2.96, 3.994, 5.451], [6.401, 12.817, 9.511], [5.336, 2.222, 8.901], [4.841, 7.817, 12.769], [10.576, 7.91, 3.023], [8.927, 10.248, 8.52], [2.726, 12.159, 3.109], [10.09, 4.073, 1.655], [1.712, 2.703, 9.568], [12.518, 7.421, 6.041], [1.768, 6.532, 7.985], [2.465, 10.357, 13.508], [1.291, 7.565, 11.215], [4.374, 5.885, 2.077], [4.326, 5.044, 10.809], [5.099, 11.005, 6.225], [6.979, 4.22, 3.833], [7.805, 6.496, 11.129], [3.511, 1.67, 12.374], [6.516, 3.731, 13.775], [7.462, 10.166, 11.977], [5.414, 8.489, 9.105]], "Si": [[0.663, 9.168, 0.436], [0.787, 3.514, 5.044], [5.584, 3.979, 2.014], [8.09, 11.499, 10.225], [13.451, 6.003, 7.522], [3.043, 8.877, 11.855], [3.796, 2.875, 10.469], [8.878, 3.053, 3.292], [9.494, 8.421, 1.054], [6.386, 8.326, 11.164], [9.629, 9.903, 3.628], [5.364, 1.748, 13.746]], "Te": [[9.697, 3.453, 11.807], [13.201, 13.829, 8.294], [13.047, 9.537, 7.75], [12.429, 10.378, 13.478], [3.1, 0.668, 6.263], [3.644, 10.221, 9.837], [10.954, 8.116, 12.9], [13.377, 0.491, 12.262], [0.454, 13.025, 0.595], [10.921, 11.788, 4.744], [4.843, 7.48, 5.74], [13.016, 11.647, 9.917], [1.342, 10.619, 6.45], [7.762, 5.948, 8.651], [11.45, 3.247, 9.813], [12.088, 5.97, 9.663], [0.692, 8.69, 2.903], [4.353, 1.79, 2.215], [0.827, 6.759, 13.594], [8.427, 2.109, 6.787], [0.69, 0.941, 4.973], [13.297, 3.102, 13.27], [6.216, 13.137, 5.568]]}}, "run_times": ["a learned potential's quench at 0.5 K/ps in LAMMPS, 4 melts to a run, 4 runs (399 to 400 atoms): 7,233 to 7,275 s each on 4 vCPUs (AMD EPYC).", "a learned potential's quench of 6 small cells in LAMMPS (79 atoms): 258 s on 4 vCPUs (AMD EPYC).", "r²SCAN-D3 relaxation, 6 runs (79 to 82 atoms): 174 to 587 s each on 16 vCPUs (AMD EPYC).", "r²SCAN-D3 single point, 6 runs (79 to 82 atoms): 8 to 16 s each on 16 vCPUs (AMD EPYC).", "HSE06 single point, 6 runs (79 to 82 atoms): 34 to 53 s each on 16 vCPUs (AMD EPYC, Intel Xeon)."]}